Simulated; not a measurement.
{"formula": "HfNb2Mo8", "space_group": "C2/m", "property": "optical response and colour of a metal", "method": {"name": "r²SCAN", "program": "dft", "known_error": "In our tests on 21 metals, its reflectance near 633 nm missed the measured one by 4 percentage points in the median, but by 19 to 28 in copper, TiN and AuAl₂, and in an earlier test by 38 in VN."}, "notes": ["The spectrum is that of independent particles, without local fields or spin–orbit coupling. The free electrons' damping isn't calculated, but taken as 0.1 eV. The transitions between bands are smeared by 0.1 eV, and their lifetimes, which would smooth peaks and dips, are left out.", "A reflectance is a flat surface's at normal incidence, and the colour is that of its mirror reflection in daylight. They and ε are means over polarisations. The film is free-standing and has that mean ε, and the sunlight is AM1.5G. The sphere is far smaller than the wavelength, and a value for a range is a mean over photon energy.", "The lowest plasmon is taken as the first energy at which ε₁ rises through zero with an ε₂ under 2, or under 5 if that zero is sharp. The strongest peak of energy loss can lie far higher. Over 8 eV ε₁ often grazes zero, so the plasmon can be many eV wide, and another zero could have counted. Its energy hasn't been tested against measurement."], "structure": {"cell": {"a": 16.355, "b": 3.195, "c": 7.163, "beta": 105.24}, "sites": [["Hf", "2a", 0, 0, 0], ["Nb", "4i", 0.2724, 0, 0.3576], ["Mo", "4i", 0.0894, 0, 0.4528], ["Mo", "4i", 0.1801, 0, 0.9116], ["Mo", "4i", 0.3608, 0, 0.8155], ["Mo", "4i", 0.453, 0, 0.2819]], "relaxed_in": "r²SCAN", "starting_structure": "a calculated one from the Alexandria database"}, "values": {"unscreened_plasma_energy_of_free_electrons_eV": 6.31, "least_unscreened_plasma_energy_over_polarisations_eV": 5.55, "polarisation_of_plasmon_and_onset": "in the direction in which the crystal conducts best", "lowest_plasmon_eV": 11.01, "interband_onset_eV": null, "reflectance_percent": {"450 nm": 58, "550 nm": 60, "633 nm": 60, "650 nm": 61}, "permittivity_at_633_nm": {"ε1": -1.9, "ε2": 28}, "interband_ε2": {"0.5 eV": 102, "0.75 eV": 46, "1 eV": 43, "1.25 eV": 37, "1.5 eV": 32, "2 eV": 28, "3 eV": 22, "5 eV": 18}, "plasmonic_quality_−ε1/ε2_at_633_nm": 0.07, "colour_CIELAB": {"L*": 82, "a*": -1, "b*": 1, "C*": 1}, "sunlight_absorbed_by_an_opaque_piece_percent": 33, "daylight_through_a_10_nm_film_percent": 15, "width_of_hyperbolic_range_eV": 0.0, "absorption_of_a_small_sphere_in_water_um2_per_um3": {"400 to 700 nm": 10, "700 to 1350 nm": 3.7}, "mean_interband_ε2_from_800_to_2500_nm": 46}, "ground_state": {"method": "r²SCAN", "program": "dft", "energy_above_hull_meV_per_atom": 39, "magnetic_order": "none"}, "notes_on_the_results": {"notes": ["The free electrons' plasma energy is 6.31 eV (6.7 along b, 6.6 at 17° from c and 5.5 at 33° from a). The plasmon is given for light polarised in the direction in which the crystal conducts best. That polarisation's ε₁ first rises through zero at 1.98 eV, but with an ε₂ of 27 that is too damped to count as a plasmon. The lowest zero that is sharp, or has little loss, is the plasmon at 11.01 eV.", "For light polarised in the direction in which the crystal conducts best, the ε₂ of the transitions between bands is already over 1 at 0.3 eV, the lowest energy that is looked at, so no onset is given. A clear window, in which it stays under 1 just above the plasmon, is looked for only where the plasmon lies under 5 eV.", "At 633 nm, depending on the polarisation, the reflectance runs from 59 to 62%, a contrast of 4 points by the unrounded values.", "The absorption of a small sphere of it in water has no strong, clear peak between 0.5 and 5 eV, but rises to 27 μm² per μm³ by 5 eV. The sphere's plasmon needs ε₁ near −3.5 and a small ε₂.", "From 3.31 eV to 3.57 eV, ε₁ is negative for one polarisation and positive for another, and that is the widest of several such stretches. But to count as hyperbolic it has to be larger in size than ε₂ in both, and no such range is 0.05 eV wide. Within that stretch it comes nearest at 3.40 eV, where ε is −1.8 + 21i along b and 0.26 + 21i nearly perpendicular to the bc plane."]}, "run_times": {"this_property": ["r²SCAN single point with independent-particle optics (11 atoms, 405 k-points, 194 bands, k·p interpolation between the k-points): 60 s on 16 vCPUs (AMD EPYC)."]}}